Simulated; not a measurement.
{"what": "The passage of one He atom from the gas through graphene with a divacancy rebuilt as three pentagons and three heptagons.", "series": ["Gases through graphene with a divacancy rebuilt as three pentagons and three heptagons (the gas changes)", "He through openings in graphene (the opening changes)"], "method": "Plane-wave PAW DFT in VASP 6.6.1, with Gaussian smearing of 0.05 eV, and a correction of the energy for the cell's dipole. Structures, and every value that names no other method, are from r²SCAN+rVV10 on a shifted 2×2 k-mesh, at its own lattice constant. Structures, paths and vibrations are on quicker settings (450 eV, coarser grids and softer datasets), and the values under energies are single points at 500 eV. At each minimum and top the next lower total moment was tried too. So was the next higher, if the free guest and the empty sheet have that much, if moments were opposed, or if the gap for turning a spin was under 1.2 eV. Where a low-lying state had two or more unpaired electrons on separate atoms, one start with those opposed was tried as well. The values of HSE06+D3(BJ), rev-vdW-DF2, RPBE+D3(0) are single points at those structures, from r²SCAN+rVV10's lowest spin state and any of another total within 0.4 eV, and not their own minima or saddles. HSE06's coarse exchange grid moves a helium atom's energy with its place, so each of its values counts from the lone atom at that same place. D3 is added by the library dftd3, with no three-body term. Each value under energies includes the change that r²SCAN+rVV10 gave on a shifted 4×4 k-mesh. The periodic cell is neutral, with one guest, and the sheet free-standing, with no substrate or field. Spin is collinear, with no spin–orbit coupling. Energies are static, with no zero-point or thermal terms, except where they say so.", "search": "The learned potential PET-MAD-S 1.6 proposed the structures. It relaxed the gas from 36 random places and turns within the sheet, each at a fixed height and within 1.9 Å of the defect's middle, and from ten above it. From 1 of the lowest of those in which the gas and the sheet stayed whole, it pulled the gas out to both sides, which gave 1 whole way through. r²SCAN+rVV10 followed the lowest from end to end, by our own optimiser: each image was relaxed across the path, with a spring to its proposed place, and the saddles of any highest humps were then converged with no spring. A saddle's order was tested only in the gas's own vibrations. Minima were relaxed in r²SCAN+rVV10 with every atom free and the cell fixed. No way was tried on which the gas comes out in pieces or changes atoms with the sheet, and reactions weren't searched for, so a lower route or minimum may exist.", "lab_check": "This kind missed four of its five marks against measurements, in r²SCAN+rVV10, one of them only for want of two rates. The barriers out of bilayer silica's cage for Ar, Kr and Xe are 1% under, 11% over and 22% over those that we infer from release temperatures on Ru (Zhong et al., Adv. Funct. Mater. 29, 1806583), so their rise from Ar to Xe is 57% too steep. Ten wells on graphene are 19% deeper in all than values scaled from graphite's, and neon's twice as deep. Three wells' heights are within 4%. Of twelve measured limits on rates through perfect sheets, ten are met, and for two we have no rate. We found no measured barrier for a known vacancy, boundary or hole, so those are unchecked.", "known_errors": "The search can miss a lower path or minimum. Eight random cases were searched again, harder and from another seed: seven gave the same within 2 meV, and one a top 16% higher. In cells 1.8 times as large, three cases on graphene and h-BN had tops and wells within 7%. The other functionals are at the main one's lattice constant, so part of their spread is strain. In graphene and h-BN, RPBE gains about 0.8 eV for each Å by which the sheet's bonds lengthen in all, which can be most of a low barrier, and rev-vdW-DF2 a third of that. On the chalcogenides that turns the relaxations' noise into up to 0.01 eV, or all of helium's well. ", "definitions": "Energies count from the free, relaxed gas and the empty sheet, unless they say otherwise. The path runs from above the sheet to below it. A height is that of the gas's centre of mass over the sheet's middle plane, as that lies about the opening. A well is a minimum in which the gas is whole, and none of its atoms lies within 1.2 times their covalent radii's sum of one of the sheet's. A minimum that fails that test counts as bonded, but for a noble gas's. The energy that is simply called the well's is that of the lowest before the path's first hump, or where the faces are alike, of any deeper one after its last, whose mirror image would come first. One within the opening is any between the first and last humps, and can lie outside the sheet. The contacts are the shortest, and the tightest for the atoms' covalent radii, and needn't be whole shells. An element's widening is the mean move, away from the gas and within the sheet's plane, of its atom that is nearest to the gas and any up to 0.3 Å further.", "empty_sheet": {"cell": "C70", "lattice_constant_A": 2.456, "faces_are_alike": true, "widest_straight_channel_radius_to_the_nuclei_A": 1.59, "buckling_A": 0.0, "cell_moment_muB": 0, "about": "It was relaxed from the lowest form that an earlier search, in our DFT code, had found from starts near the plain cut. One whose atoms have hopped to other sites could be lower."}, "free_gas": {"moment_muB": 0}, "energies": {"top_over_the_free_gas_eV": {"r²SCAN+rVV10": 4.76, "HSE06+D3(BJ)": 4.71, "rev-vdW-DF2": 4.79, "RPBE+D3(0)": 5.09}, "well_over_the_free_gas_eV": {"r²SCAN+rVV10": -0.016, "HSE06+D3(BJ)": -0.02, "rev-vdW-DF2": -0.022, "RPBE+D3(0)": -0.026}, "top_over_the_well_eV": {"r²SCAN+rVV10": 4.77, "HSE06+D3(BJ)": 4.73, "rev-vdW-DF2": 4.81, "RPBE+D3(0)": 5.12}}, "agreement": {"top_over_the_free_gas": "The 4 functionals span 0.38 eV (8% of r²SCAN+rVV10's value), and agree on the sign.", "well_over_the_free_gas": "The 4 functionals span 0.010 eV (62% of r²SCAN+rVV10's value), and agree on the sign."}, "the_gas's_vibrations_per_cm": {"about": "Harmonic, with the sheet held still, and negative where imaginary. Those under about 100 are within the noise.", "at_the_top": [1216, 1554], "along_the_path": -725}, "what_zero_point_energy_would_add_to_the_top_eV": 0.172, "rates": {"about": "Passages a second through one opening, from the gas at 1 bar, by harmonic transition-state theory with no tunnelling: the prefactor times exp(−top/kT). The prefactor has the ideal gas's free energy, and its vibrations and zero-point energy, free and at the top, with the sheet held still and soft or imaginary modes taken as at least 50 cm⁻¹. It counts one saddle, however many alike there are, and assumes that the opening is empty, so it's rough, by a factor of ten or more. A method whose rate would exceed that at which the gas arrives at the channel is left out.", "at_25_C": {"the_gas's_entropy_J_per_mol_K": 126, "log10_of_arrivals_per_s": 8.8, "log10_of_the_prefactor_per_s": 4.4, "log10_of_the_rate_per_s": {"r²SCAN+rVV10": -76.1, "HSE06+D3(BJ)": -75.2, "rev-vdW-DF2": -76.6, "RPBE+D3(0)": -81.6}, "spread_in_decades": 6.4}, "at_400_C": {"the_gas's_entropy_J_per_mol_K": 143, "log10_of_arrivals_per_s": 8.6, "log10_of_the_prefactor_per_s": 5.5, "log10_of_the_rate_per_s": {"r²SCAN+rVV10": -30.1, "HSE06+D3(BJ)": -29.7, "rev-vdW-DF2": -30.3, "RPBE+D3(0)": -32.6}, "spread_in_decades": 2.8}}, "well_before_the_top": {"height_A": 3.0, "from_the_axis_A": 1.89, "closest_contacts_A": ["He to C 3.37", "He to C 3.38", "He to C 3.46", "He to C 3.47", "He to C 3.47", "He to C 3.48"], "bader_charge_e": 0.0, "largest_move_of_a_sheet_atom_A": 0.0, "cell_moment_muB": 0}, "top_of_the_path": {"height_A": 0.0, "from_the_axis_A": 1.81, "closest_contacts_A": ["He to C 1.66", "He to C 1.66", "He to C 1.76", "He to C 1.76", "He to C 1.84", "He to C 1.84"], "bader_charge_e": -0.07, "widening_A": {"C": 0.07}, "largest_move_of_a_sheet_atom_A": 0.1, "cell_moment_muB": 0, "energy_of_deforming_the_sheet_alone_eV": 0.53}, "path": {"about": "In r²SCAN+rVV10 on the quicker settings and the coarser mesh, with the smearing's entropy. Here energies count from the first image, in which the gas is already near the sheet, at about -0.02 eV from the free gas. The images include the saddles that were climbed. The others are only roughly relaxed, on springs, and can lie a few per cent over those. Of two humps that mirror each other only one was climbed.", "images_height_A": [3.0, 2.49, 2.0, 1.5, 0.99, 0.48, 0.0, -0.47, -0.98, -1.49, -2.0, -2.49, -3.0], "images_eV": [0.0, 0.02, 0.14, 0.59, 1.66, 3.49, 4.78, 3.53, 1.71, 0.61, 0.14, 0.02, 0.0], "saddles": [{"height_A": 0.0, "eV": 4.78}]}, "structures": {"about": "Cartesian positions in Å, from r²SCAN+rVV10, of the guest and then of 24 of the sheet's atoms about its way.", "cell": [[14.737, 0.0, 0.0], [-7.368, 12.762, 0.0], [0.0, 0.0, 14.0]], "empty": ["C -1.27 3.60 0.00", "C -0.17 2.70 0.00", "C -1.27 5.00 0.00", "C 2.36 -2.65 0.00", "C 2.42 -1.20 0.00", "C 2.42 1.20 0.00", "C 3.75 0.70 0.00", "C 1.12 3.37 0.00", "C 2.36 2.65 0.00", "C 1.16 4.85 0.00", "C 3.75 -0.70 0.00", "C 4.96 1.40 0.00", "C 3.61 3.43 0.00", "C -3.48 0.72 0.00", "C -3.48 -0.72 0.00", "C -2.25 -1.50 0.00", "C -2.25 1.50 0.00", "C -2.48 2.90 0.00", "C -0.17 -2.70 0.00", "C 1.12 -3.37 0.00", "C 0.00 0.00 0.00", "C 1.49 0.00 0.00", "C -0.74 1.29 0.00", "C -0.74 -1.29 0.00"], "well_before_the_top": ["He 0.93 1.64 3.00", "C -1.27 3.60 0.00", "C -0.17 2.70 0.00", "C -1.27 5.00 0.00", "C 2.36 -2.65 0.00", "C 2.42 -1.20 0.00", "C 2.42 1.20 0.00", "C 3.75 0.70 0.00", "C 1.12 3.37 0.00", "C 2.36 2.65 0.00", "C 1.16 4.85 0.00", "C 3.75 -0.70 0.00", "C 4.96 1.40 0.00", "C 3.61 3.43 0.00", "C -3.48 0.72 0.00", "C -3.48 -0.72 0.00", "C -2.25 -1.50 0.00", "C -2.25 1.50 0.00", "C -2.48 2.90 0.00", "C -0.17 -2.70 0.00", "C 1.12 -3.37 0.00", "C 0.00 0.00 0.00", "C 1.49 0.00 0.00", "C -0.74 1.29 0.00", "C -0.74 -1.29 0.00"], "top_of_the_path": ["He 0.90 1.56 0.00", "C -1.33 3.64 0.00", "C -0.25 2.76 0.00", "C -1.29 5.03 0.00", "C 2.38 -2.67 0.00", "C 2.46 -1.24 0.00", "C 2.52 1.17 0.00", "C 3.81 0.67 0.00", "C 1.10 3.40 0.00", "C 2.39 2.65 0.00", "C 1.16 4.85 0.00", "C 3.79 -0.72 0.00", "C 5.00 1.40 0.00", "C 3.63 3.43 0.00", "C -3.50 0.72 0.00", "C -3.48 -0.72 0.00", "C -2.26 -1.50 0.00", "C -2.30 1.51 0.00", "C -2.52 2.92 0.00", "C -0.17 -2.70 0.00", "C 1.12 -3.37 0.00", "C -0.02 -0.03 0.00", "C 1.55 -0.07 0.00", "C -0.83 1.30 0.00", "C -0.75 -1.30 0.00"]}, "run_times": ["r²SCAN+rVV10 relaxations of the perfect sheet's unit in VASP, at eight lattice constants (2 atoms): 292 s on 8 vCPUs (AMD EPYC).", "r²SCAN+rVV10 relaxation in VASP, with any trials of other spin states, 5 runs (70 to 71 atoms): 1,728 to 6,605 s each on 16 vCPUs (AMD EPYC, Intel Xeon).", "a search for resting places and paths, by the learned potential PET-MAD-S 1.6 (71 atoms): 239 s on 8 vCPUs (AMD EPYC).", "r²SCAN+rVV10 relaxation of one image across its path, in VASP, 13 runs (71 atoms): 188 to 812 s each on 16 vCPUs (AMD EPYC, Intel Xeon).", "r²SCAN+rVV10 search for a saddle in VASP, with the guest's vibrations and any trials of other spin states there (71 atoms): 3,213 s on 16 vCPUs (AMD EPYC).", "single points in VASP, with any trials of other spin states, by r²SCAN+rVV10, rev-vdW-DF2, RPBE+D3(0), 3 runs (70 to 71 atoms): 5,606 to 7,437 s each on 16 vCPUs (AMD EPYC, Intel Xeon).", "single points in VASP, with any trials of other spin states, by r²SCAN+rVV10, HSE06+D3(BJ), 3 runs (70 to 71 atoms): 3,699 to 5,901 s each on 32 vCPUs (AMD EPYC).", "single points in VASP, with any trials of other spin states, by r²SCAN+rVV10, HSE06+D3(BJ), 3 runs (1 atoms): 74 to 85 s each on 8 vCPUs (AMD EPYC).", "single points in VASP, with any trials of other spin states, by r²SCAN+rVV10 (70 atoms): 2,302 s on 16 vCPUs (AMD EPYC).", "single points in VASP, with any trials of other spin states, by r²SCAN+rVV10, rev-vdW-DF2, RPBE+D3(0) (1 atoms): 152 s on 8 vCPUs (AMD EPYC).", "single points in VASP, with any trials of other spin states, by r²SCAN+rVV10 (1 atoms): 49 s on 8 vCPUs (AMD EPYC)."]}